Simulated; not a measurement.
{"formula": "Cd4ZnS5", "space_group": "R3m", "property": "point defect", "of": {"defect": "interstitial S"}, "method": {"name": "HSE06 supercell at one k-point, with the atoms held where r²SCAN left them after a search in PBEsol, and corrected for its size", "program": "VASP 6.6.1, with our DFT code for the band gap and the permittivities, and pydefect 0.10.1 for the correction", "known_error": "This sort of defect wasn't checked systematically, but donors' levels deeper than 0.1 eV were 0.3 eV from measured ones on average, and anion vacancies' 0.5 eV."}, "notes": ["Charges from +2 to −2 were calculated, in a supercell of 70 atoms whose images lie 10.8 Å apart. There, at one mean-value k-point, away from Γ, VASP relaxed 18 defect structures with PBEsol, and then, with r²SCAN, the best at each charge that the defect held. A relaxation stops, often at its first step in the second functional, once it is predicted to gain under 4 meV more in the first or 8 meV in the second, and that gain is counted. One that runs out of steps may have up to 50 meV left. The size correction (after Kumagai and Oba) uses a static permittivity of 8.9 to 9.4 by axis.", "Each charge's spin was chosen at a k-point that splits degenerate levels, and in PBEsol unless another came close there, so a higher one may be the true one. Only its likeliest places were calculated, so a lower one may have been missed. Only the nearest neighbours are listed, so longer bonds may be left out.", "The remaining notes are on the crystal's structure and ground state.", "The gap in r²SCAN is typically 20 to 30% too narrow, by our tests."], "caution": "Some of these results are doubtful; see the notes after them.", "structure": {"cell": {"a": 4.078, "c": 50.371}, "sites": [["Cd", "3a", 0, 0, 0], ["Cd", "3a", 0, 0, 0.1963], ["Cd", "3a", 0, 0, 0.4019], ["Cd", "3a", 0, 0, 0.5981], ["Zn", "3a", 0, 0, 0.7988], ["S", "3a", 0, 0, 0.0503], ["S", "3a", 0, 0, 0.2465], ["S", "3a", 0, 0, 0.4524], ["S", "3a", 0, 0, 0.6484], ["S", "3a", 0, 0, 0.8449]], "relaxed_in": "r²SCAN", "starting_structure": "a calculated one from the Alexandria database"}, "values": {"host_band_gap_eV": 2.2, "stable_charges": [2, 1, 0], "transition_levels": [{"charges": "+2/+1", "above_valence_band_eV": 0.36, "below_conduction_band_eV": 1.84}, {"charges": "+1/0", "above_valence_band_eV": 0.53, "below_conduction_band_eV": 1.67}]}, "ground_state": {"method": "r²SCAN", "program": "our DFT code", "energy_above_hull_meV_per_atom": 24, "magnetic_order": "none"}, "notes_on_the_results": {"notes": ["VASP then ran HSE06 on four of the defect's structures and on the perfect cell, with the atoms held. Those are the states that were stable in r²SCAN or might become so, and the hybrid hasn't tested any other charge. The valence-band top is the perfect cell's highest level, moved by r²SCAN's step from its k-point to the true top, and the gap of 2.2 eV is HSE06's by our DFT code.", "As the Fermi level rises through the gap, the defect's charge goes from +2 to +1, then 0. (+2/+1) lies 0.36 eV above the valence-band top and 1.84 eV below the conduction-band bottom. (+1/0) lies 0.53 eV above the valence-band top and 1.67 eV below the conduction-band bottom. No negative state was found to be stable in the gap (though the crossing (0/−2) lies only 0.35 eV inside the conduction band).", "Counting from the valence-band top, the study from r²SCAN's energies, in the same gap, has (+2/+1) at 0.10 eV; (+1/0) at 0.59 eV.", "At a charge of 0, it has 1 S at 2.04 Å and 1 Zn at 2.30 Å, and one S atom has moved 0.9 Å away from it. At a charge of +1, with one unpaired electron and 77% of the atoms' spin on two S, it has 1 S at 1.99 Å and 1 Zn at 2.38 Å, and one S atom has moved 0.9 Å away from it. At a charge of +2, it has 2 S at 2.07 to 2.10 Å and 1 Zn at 2.48 Å, and one S atom has moved 1.2 Å towards it.", "The charge +1 is stable by only 0.09 eV, which is within this method's error, so it may not be stable at all."]}, "run_times": {"this_property": ["Our DFT code, r²SCAN single point (10 atoms, 49 k-points): 5 s on 4 vCPUs (AMD EPYC 9R45).", "Our DFT code, HSE06 single point (10 atoms, 49 k-points): 45 s on 16 vCPUs (AMD EPYC).", "Our DFT code, r²SCAN single point with band energies (10 atoms, 100 k-points, bands at 4 k-points): 14 s on 4 vCPUs (Intel Xeon 6975P-C).", "Our DFT code, r²SCAN DFPT Γ-point phonons, permittivity and Born charges with their ground state (10 atoms, 100 k-points, further k-points of its own for the field's response): 55 s on 16 vCPUs (AMD EPYC).", "pydefect, finite-size charge corrections, 20 runs: 2 to 3 s each on 4 vCPUs, summing to 45 s.", "Its runs, timed or not, include those on the perfect crystal, and the semilocal search for the defect's structures."]}}